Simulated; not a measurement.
{"material": "amorphous SiO₂/largely crystalline HfO₂ with an oxide layer of 75% B and 25% Sn", "family": "dipole layers between amorphous silica and largely crystalline hafnia", "design": {"dopant": "Sn", "codopant": "B", "share": 75}, "added_cations_1e14_per_cm2": {"B": 5.44, "Sn": 1.81}, "method": "Learned potentials made this structure. NEP89 quenched the two films, and PET-MAD relaxed them, and then, with every mass set to 25 u, melted the middle of the stack at 5000 K, held it at 3200 K for 4.5 ps, cooled it to 1400 K in 9 ps and then to 100 K, and relaxed it. r²SCAN at 500 eV (PAW, Γ point, dipole correction) then relaxed it for up to 12 steps, towards 0.12 eV/Å. Atoms tagged 0 stayed where the potentials put them, and those tagged 2 moved as one body. The undoped stacks' and crystalline oxides' values were calculated beforehand in the DFT code, with the same PAW files. A threshold shift is the vacuum step of a blank, which is the same stack with a layer of HfO₂, less this stack's.", "check_against_measurements": "This method missed its check: for six elements, differences between mean shifts were 0.32 V off, where 0.25 was allowed and predicting no change gives 0.44. That supports a large change's direction, and not its size. The other quantities are unchecked. No measured shift was compared for B. No measured shift was compared for Sn.", "limits": "There is no silicon channel, gate metal or fixed charge, and the layer was put at the interface by hand. The potentials have no explicit long-range electrostatics. PET-MAD's energies favour large dipoles more than r²SCAN's do, so it probably exaggerates differences between layers. The slab's free faces can set its gap. The melt's height is fixed by an assumed volume for each oxide, which the added thickness mostly repeats.", "note": "This is one small glass. Its step scatters from glass to glass by 0.6 to 1.2 V, depending on the layer, so only the mean of many is a prediction. A state's shares are as the DFT code divides it among the atoms, and another division would give other shares.", "zero_of_the_shifts": "The blank only adds HfO₂ to HfO₂, which should shift nothing, yet its vacuum step lies 0.26 ± 0.05 V from that of the stack with no layer, for an unknown cause. So the zero of these shifts is unsure by about that much, and those from the blank were mostly more negative than the measured ones. This layer's mean shift is negative from the blank and positive from the stack with no layer, so the calculation doesn't show which way it moves a threshold.", "threshold_shift_of_all_cells_V": {"mean": -0.013, "standard_error": 0.08, "cells": 111, "mean_from_the_stack_with_no_layer": 0.24}, "r2SCAN": {"vacuum_step_hafnia_less_silica_eV": -0.519, "slab_gap_eV": 2.871, "highest_filled_state_shares": {"O": 0.96, "Si": 0.0, "Hf": 0.04, "B": 0.0, "Sn": 0.0}, "lowest_empty_state_shares": {"O": 0.59, "Si": 0.03, "Hf": 0.02, "B": 0.03, "Sn": 0.33}, "threshold_shift_V": -1.125, "largest_force_left_eV_per_angstrom": 0.085, "dopants": {"B": {"effective_coordination_number": 2.96, "oxygen_bond_angstrom": 1.371, "share_of_its_oxygens_on_Si": 0.25, "share_of_its_oxygens_on_Hf": 0.56}, "Sn": {"effective_coordination_number": 4.24, "oxygen_bond_angstrom": 1.966, "share_of_its_oxygens_on_Si": 0.5, "share_of_its_oxygens_on_Hf": 0.25}}, "Si_O_Si_bridges": 44, "oxygens_on_one_Si": 8, "O_O_bonds": 0}, "structure_from_the_learned_potentials": {"cell_angstrom": [10.5, 10.5, 29.0], "elements": "O O O O O O Si Si Si O O O Si O Si Si Si Si O O O O O Si O O O Si O O Si O O O Si O O O Si O O Si O O O O O Si Si O Si O O O O O Si O O Si O Si O Si Si Si O O Si O O O O Hf Hf O Hf Hf O O Hf O O O Hf O O O O O O O Hf O Hf O O O O O Hf Hf O O O Hf Hf Hf O Hf O Hf O O O Hf O Hf O O O O O Hf O O O O O Hf O O Hf O Hf O O O Hf O O Hf Hf O O B Sn B O O B O B O O B O O Sn O O O O O B", "tags": "110011000000110100011000011101011011011011000001000010111000010101010111122221121222212121222121212221222112111121121212212111122212111111112212111111111111111111111", "positions_angstrom": [[10.474, 5.473, 12.523], [3.344, 5.263, 10.773], [2.245, 6.961, 6.058], [9.739, 0.756, 5.272], [0.909, 1.162, 11.274], [7.544, 9.951, 9.903], [4.377, 3.445, 6.84], [8.325, 4.834, 6.62], [2.793, 5.748, 6.986], [3.972, 4.904, 6.207], [1.731, 2.239, 8.91], [9.006, 8.667, 5.599], [6.026, 0.768, 12.138], [4.591, 8.884, 12.773], [6.05, 4.673, 8.848], [8.119, 9.4, 11.347], [5.438, 9.182, 6.676], [8.047, 7.608, 6.396], [8.058, 1.578, 7.042], [2.848, 2.836, 11.243], [3.582, 7.774, 10.643], [2.16, 9.079, 7.809], [0.265, 2.458, 6.848], [9.608, 6.411, 8.631], [4.755, 3.789, 8.4], [7.036, 3.797, 9.756], [2.815, 7.082, 13.162], [0.689, 10.073, 11.352], [3.973, 8.956, 6.0], [8.304, 4.225, 11.876], [6.451, 1.424, 6.92], [7.045, 1.958, 11.724], [3.443, 4.256, 13.35], [10.213, 9.863, 7.479], [9.738, 4.768, 11.279], [0.246, 3.618, 10.691], [1.187, 9.284, 5.401], [5.527, 6.038, 9.569], [3.776, 4.053, 11.764], [9.506, 5.06, 7.732], [9.493, 5.923, 10.16], [10.44, 5.506, 14.131], [5.422, 9.258, 8.319], [1.712, 4.614, 7.458], [3.032, 2.526, 6.726], [6.487, 8.022, 6.27], [5.645, 2.652, 6.208], [3.938, 6.421, 9.803], [9.346, 2.083, 6.182], [3.34, 6.514, 8.299], [2.411, 8.58, 6.273], [6.914, 4.845, 7.467], [7.115, 10.09, 12.502], [8.411, 7.38, 8.005], [0.7, 9.485, 9.887], [9.641, 9.756, 11.8], [1.429, 2.496, 10.509], [0.404, 7.352, 8.402], [8.251, 6.157, 5.683], [1.647, 2.975, 7.48], [6.047, 0.08, 6.116], [3.212, 8.312, 12.146], [5.942, 1.275, 8.453], [6.945, 3.512, 11.335], [10.173, 9.781, 5.858], [6.029, 10.406, 9.355], [8.738, 3.546, 5.698], [5.247, 0.276, 10.767], [0.667, 8.96, 8.422], [5.41, 3.903, 11.747], [1.927, 9.339, 12.143], [5.209, 1.056, 13.495], [7.114, 9.284, 17.595], [2.044, 4.476, 22.196], [9.041, 4.47, 22.202], [0.292, 0.335, 21.904], [0.297, 7.06, 23.298], [7.35, 8.501, 19.538], [7.111, 6.523, 19.312], [7.295, 5.585, 21.917], [0.269, 8.379, 19.526], [7.295, 0.336, 21.911], [5.546, 5.916, 23.728], [0.276, 3.056, 21.713], [3.793, 1.807, 23.297], [7.726, 6.329, 16.588], [2.042, 0.667, 23.714], [1.904, 9.53, 20.028], [5.541, 3.104, 23.682], [0.061, 5.105, 17.23], [2.052, 8.36, 23.66], [3.811, 8.309, 21.709], [0.288, 1.808, 23.296], [0.28, 4.056, 14.73], [3.802, 7.062, 23.297], [6.288, 2.526, 14.967], [9.048, 8.357, 23.674], [9.04, 6.16, 14.692], [2.048, 5.92, 23.72], [2.036, 3.106, 23.663], [5.548, 9.721, 22.193], [9.001, 5.685, 18.432], [9.044, 0.662, 23.722], [3.797, 0.336, 21.902], [5.552, 8.358, 23.672], [5.77, 5.423, 18.205], [1.819, 5.46, 18.323], [5.547, 4.471, 22.205], [1.065, 0.95, 16.594], [0.037, 2.642, 19.722], [1.908, 4.291, 20.039], [5.557, 0.13, 17.87], [5.539, 0.661, 23.72], [0.659, 9.577, 17.829], [2.083, 3.491, 17.518], [7.291, 1.808, 23.304], [3.775, 9.334, 17.807], [9.043, 9.721, 22.195], [2.545, 7.336, 18.182], [9.05, 5.914, 23.726], [3.801, 3.057, 21.716], [0.333, 6.401, 19.417], [3.799, 5.584, 21.912], [0.519, 3.081, 16.473], [4.008, 1.414, 18.454], [5.506, 4.519, 16.069], [6.706, 1.58, 18.375], [9.035, 3.105, 23.68], [7.289, 3.054, 21.719], [2.046, 9.725, 22.189], [9.088, 9.338, 20.109], [0.294, 5.582, 21.911], [7.488, 2.862, 19.57], [5.967, 6.172, 13.54], [8.344, 8.457, 16.317], [9.152, 4.322, 20.024], [7.194, 8.547, 14.793], [9.157, 7.748, 18.152], [2.318, 0.18, 18.467], [5.579, 3.928, 19.917], [0.291, 8.307, 21.712], [7.3, 7.061, 23.304], [3.574, 3.128, 19.491], [7.301, 8.306, 21.714], [7.765, 4.276, 15.286], [3.76, 7.926, 17.93], [6.361, 8.062, 13.13], [6.549, 3.714, 15.517], [8.989, 1.635, 20.167], [3.08, 6.366, 15.415], [2.257, 6.774, 14.383], [1.831, 1.717, 19.652], [5.581, 1.332, 14.824], [7.473, 4.272, 18.076], [5.34, 0.547, 15.869], [0.244, 10.327, 16.727], [7.689, 7.862, 11.649], [3.856, 4.872, 18.445], [4.515, 5.39, 14.522], [5.799, 9.679, 19.854], [9.708, 9.907, 15.989], [4.929, 7.243, 17.798], [9.752, 2.651, 17.857], [0.928, 6.727, 14.582], [8.126, 5.575, 15.517]]}, "structure_after_r2SCAN": {"cell_angstrom": [10.5, 10.5, 29.0], "elements": "O O O O O O Si Si Si O O O Si O Si Si Si Si O O O O O Si O O O Si O O Si O O O Si O O O Si O O Si O O O O O Si Si O Si O O O O O Si O O Si O Si O Si Si Si O O Si O O O O Hf Hf O Hf Hf O O Hf O O O Hf O O O O O O O Hf O Hf O O O O O Hf Hf O O O Hf Hf Hf O Hf O Hf O O O Hf O Hf O O O O O Hf O O O O O Hf O O Hf O Hf O O O Hf O O Hf Hf O O B Sn B O O B O B O O B O O Sn O O O O O B", "tags": "110011000000110100011000011101011011011011000001000010111000010101010111122221121222212121222121212221222112111121121212212111122212111111112212111111111111111111111", "positions_angstrom": [[10.464, 5.537, 12.428], [3.32, 5.236, 10.74], [2.245, 6.961, 6.058], [9.739, 0.756, 5.272], [0.844, 1.172, 11.25], [7.507, 9.965, 9.906], [4.377, 3.445, 6.84], [8.325, 4.834, 6.62], [2.793, 5.748, 6.986], [3.972, 4.904, 6.207], [1.731, 2.239, 8.91], [9.006, 8.667, 5.599], [5.955, 0.808, 12.116], [4.471, 8.928, 12.742], [6.05, 4.673, 8.848], [8.045, 9.423, 11.363], [5.438, 9.182, 6.676], [8.047, 7.608, 6.396], [8.058, 1.578, 7.042], [2.816, 2.816, 11.239], [3.517, 7.75, 10.643], [2.16, 9.079, 7.809], [0.265, 2.458, 6.848], [9.608, 6.411, 8.631], [4.755, 3.789, 8.4], [7.034, 3.801, 9.755], [2.695, 7.118, 13.17], [0.608, 10.089, 11.342], [3.973, 8.956, 6.0], [8.294, 4.214, 11.87], [6.451, 1.424, 6.92], [7.013, 1.962, 11.702], [3.379, 4.268, 13.312], [10.213, 9.863, 7.479], [9.709, 4.768, 11.244], [0.223, 3.629, 10.649], [1.187, 9.284, 5.401], [5.515, 6.036, 9.573], [3.746, 4.039, 11.75], [9.506, 5.06, 7.732], [9.427, 5.925, 10.14], [10.242, 5.627, 14.019], [5.422, 9.258, 8.319], [1.712, 4.614, 7.458], [3.032, 2.526, 6.726], [6.487, 8.022, 6.27], [5.645, 2.652, 6.208], [3.924, 6.41, 9.805], [9.346, 2.083, 6.182], [3.34, 6.514, 8.299], [2.411, 8.58, 6.273], [6.914, 4.845, 7.467], [7.03, 10.123, 12.496], [8.411, 7.38, 8.005], [0.634, 9.488, 9.882], [9.568, 9.777, 11.801], [1.399, 2.499, 10.5], [0.404, 7.352, 8.402], [8.251, 6.157, 5.683], [1.647, 2.975, 7.48], [6.047, 0.08, 6.116], [3.112, 8.327, 12.124], [5.942, 1.275, 8.453], [6.922, 3.518, 11.334], [10.173, 9.781, 5.858], [6.002, 10.413, 9.355], [8.738, 3.546, 5.698], [5.196, 0.295, 10.741], [0.667, 8.96, 8.422], [5.379, 3.902, 11.722], [1.835, 9.349, 12.126], [5.094, 1.15, 13.421], [6.765, 9.508, 17.553], [1.645, 4.685, 22.12], [8.642, 4.679, 22.126], [-0.107, 0.544, 21.828], [-0.102, 7.269, 23.222], [6.961, 8.697, 19.489], [6.747, 6.724, 19.202], [6.896, 5.794, 21.841], [-0.122, 8.578, 19.475], [6.896, 0.545, 21.835], [5.147, 6.125, 23.652], [-0.123, 3.266, 21.637], [3.394, 2.016, 23.221], [7.626, 6.523, 16.403], [1.643, 0.876, 23.638], [1.527, 9.708, 19.951], [5.142, 3.313, 23.606], [-0.28, 5.266, 17.146], [1.653, 8.569, 23.584], [3.412, 8.518, 21.633], [-0.111, 2.017, 23.22], [0.091, 4.204, 14.665], [3.403, 7.271, 23.221], [5.98, 2.703, 14.941], [8.649, 8.566, 23.598], [8.767, 6.195, 14.393], [1.649, 6.129, 23.644], [1.637, 3.315, 23.587], [5.148, 9.93, 22.117], [8.652, 5.868, 18.328], [8.645, 0.871, 23.646], [3.398, 0.545, 21.826], [5.153, 8.567, 23.596], [5.377, 5.601, 18.174], [1.453, 5.66, 18.244], [5.148, 4.68, 22.129], [0.747, 1.117, 16.498], [-0.35, 2.822, 19.662], [1.506, 4.48, 19.957], [5.189, 0.33, 17.818], [5.14, 0.87, 23.644], [0.246, 9.798, 17.785], [1.753, 3.646, 17.485], [6.892, 2.017, 23.228], [3.409, 9.52, 17.708], [8.644, 9.93, 22.119], [2.183, 7.524, 18.049], [8.651, 6.123, 23.65], [3.402, 3.266, 21.64], [-0.032, 6.602, 19.328], [3.4, 5.793, 21.836], [0.218, 3.225, 16.418], [3.632, 1.594, 18.393], [5.263, 4.71, 16.039], [6.319, 1.802, 18.291], [8.636, 3.314, 23.604], [6.89, 3.264, 21.643], [1.646, 9.935, 22.113], [8.695, 9.547, 20.039], [-0.106, 5.791, 21.835], [7.099, 3.073, 19.5], [5.757, 6.236, 13.481], [8.027, 8.682, 16.325], [8.769, 4.511, 19.929], [6.866, 8.68, 14.802], [8.781, 7.944, 18.121], [1.948, 0.358, 18.401], [5.197, 4.133, 19.842], [-0.108, 8.516, 21.636], [6.9, 7.271, 23.228], [3.159, 3.31, 19.407], [6.902, 8.515, 21.638], [7.524, 4.399, 15.247], [3.401, 8.113, 17.812], [6.232, 8.103, 13.104], [6.294, 3.876, 15.502], [8.585, 1.838, 20.089], [2.768, 6.363, 15.392], [2.015, 6.851, 14.35], [1.45, 1.892, 19.585], [5.345, 1.478, 14.772], [7.096, 4.483, 17.984], [5.034, 0.701, 15.799], [-0.097, 10.515, 16.641], [7.602, 7.891, 11.665], [3.464, 5.071, 18.388], [4.279, 5.529, 14.48], [5.405, 9.882, 19.779], [9.398, 10.085, 15.863], [4.571, 7.422, 17.67], [9.426, 2.822, 17.776], [0.679, 6.893, 14.476], [7.928, 5.705, 15.353]]}, "run_times": ["melt and quench of 2 cells with the learned potential PET-MAD, 64 runs (165 atoms): 3,891 to 7,274 s each on 4 vCPUs (AMD EPYC).", "r²SCAN relaxation, 127 runs (165 atoms): 132 to 909 s each on 16 vCPUs (AMD EPYC, Intel Xeon).", "HSE06 single point, 4 runs (165 atoms): 714 to 772 s each on 16 vCPUs (Intel Xeon)."]}